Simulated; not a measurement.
{"formula": "Y4PtAg3", "space_group": "Pmm2", "property": "optical response and colour of a metal", "method": {"name": "r²SCAN", "program": "dft", "known_error": "In our tests on 21 metals, its reflectance near 633 nm missed the measured one by 4 percentage points in the median, but by 19 to 28 in copper, TiN and AuAl₂, and in an earlier test by 38 in VN."}, "notes": ["The spectrum is that of independent particles, without local fields or spin–orbit coupling. The free electrons' damping isn't calculated, but taken as 0.1 eV. The transitions between bands are smeared by 0.1 eV, and their lifetimes, which would smooth peaks and dips, are left out.", "A reflectance is a flat surface's at normal incidence, and the colour is that of its mirror reflection in daylight. They and ε are means over polarisations. The film is free-standing and has that mean ε, and the sunlight is AM1.5G. The sphere is far smaller than the wavelength, and a value for a range is a mean over photon energy.", "r²SCAN puts the filled d bands of Ag too high, so any transitions from them begin too low, in a true metal by some tenths of an eV.", "The lowest plasmon is taken as the first energy at which ε₁ rises through zero with an ε₂ under 2, or under 5 if that zero is sharp. The strongest peak of energy loss can lie far higher. Over 8 eV ε₁ often grazes zero, so the plasmon can be many eV wide, and another zero could have counted. Its energy hasn't been tested against measurement."], "structure": {"cell": {"a": 3.757, "b": 4.72, "c": 10.81}, "sites": [["Y", "1a", 0, 0, 0], ["Y", "1b", 0, 0.5, 0.2938], ["Y", "1c", 0.5, 0, 0.5256], ["Y", "1d", 0.5, 0.5, 0.7882], ["Pt", "1a", 0, 0, 0.7352], ["Ag", "1b", 0, 0.5, 0.5692], ["Ag", "1c", 0.5, 0, 0.2317], ["Ag", "1d", 0.5, 0.5, 0.0703]], "relaxed_in": "r²SCAN", "starting_structure": "a guess, made by putting other elements into a known structure and scaling its cell"}, "values": {"unscreened_plasma_energy_of_free_electrons_eV": 3.57, "least_unscreened_plasma_energy_over_polarisations_eV": 2.76, "polarisation_of_plasmon_and_onset": "along b", "lowest_plasmon_eV": 11.67, "interband_onset_eV": null, "reflectance_percent": {"450 nm": 44, "550 nm": 51, "633 nm": 63, "650 nm": 65}, "permittivity_at_633_nm": {"ε1": -8.5, "ε2": 9.7}, "interband_ε2": {"0.5 eV": 70, "0.75 eV": 54, "1 eV": 39, "1.25 eV": 29, "1.5 eV": 20, "2 eV": 9.1, "3 eV": 6.2, "5 eV": 5.3}, "plasmonic_quality_−ε1/ε2_at_633_nm": 0.88, "colour_CIELAB": {"L*": 78, "a*": 6, "b*": 9, "C*": 10}, "sunlight_absorbed_by_an_opaque_piece_percent": 38, "daylight_through_a_10_nm_film_percent": 43, "width_of_hyperbolic_range_eV": 0.0, "absorption_of_a_small_sphere_in_water_um2_per_um3": {"400 to 700 nm": 30, "700 to 1350 nm": 5.7}, "mean_interband_ε2_from_800_to_2500_nm": 40}, "ground_state": {"method": "r²SCAN", "program": "dft", "energy_above_hull_meV_per_atom": 15, "magnetic_order": "none"}, "notes_on_the_results": {"notes": ["The free electrons' plasma energy is 3.57 eV (3.7 along a, 4.1 along b and 2.8 along c). The plasmon is given for light polarised along b, where the crystal conducts best. That polarisation's ε₁ first rises through zero at 2.39 eV, but with an ε₂ of 5.9 that is too damped to count as a plasmon. The lowest zero that is sharp, or has little loss, is the plasmon at 11.67 eV.", "Up to 8 eV, the mean ε₂ of the transitions between bands has a local peak of 5.8 at 6.4 eV. For light polarised along b, the ε₂ of the transitions between bands is already over 1 at 0.3 eV, the lowest energy that is looked at, so no onset is given. A clear window, in which it stays under 1 just above the plasmon, is looked for only where the plasmon lies under 5 eV.", "At 633 nm, by axis, ε is −8.9 + 11i along a, −3.8 + 7.0i along b and −13 + 11i along c. Depending on the polarisation, it reflects 65% along a, 51% along b and 72% along c, a contrast of 21 points.", "The absorption of a small sphere of it in water has no strong, clear peak between 0.5 and 5 eV, but rises to 71 μm² per μm³ by 5 eV. The sphere's plasmon needs ε₁ near −3.5 and a small ε₂.", "From 2.40 eV to 3.93 eV, ε₁ is negative for one polarisation and positive for another, and that is the widest of several such stretches. But to count as hyperbolic it has to be larger in size than ε₂ in both, and no such range is 0.05 eV wide. Within that stretch it comes nearest at 2.76 eV, where ε is −4.7 + 7.5i along a, 2.8 + 6.4i along b and −3.4 + 7.8i along c."]}, "run_times": {"this_property": ["r²SCAN single point with independent-particle optics (8 atoms, 324 k-points, 162-point k-mesh for the optics, 141 bands, k·p interpolation between the k-points): 94 s on 4 vCPUs (Intel Xeon)."]}}